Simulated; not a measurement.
{"formula": "Ba7BiSe5", "space_group": "Cmcm", "property": "magnetic moments under pressure", "method": {"name": "r²SCAN+rVV10, from cells of slightly less and more volume with the shape and atoms relaxed, at 0 K", "program": "dft", "known_error": "In our tests of r²SCAN on three strongly magnetic metals, the net moment's fall with pressure was within 12% of the measured one in two of them, but three times too small in YFe₂, and in 29 crystals whose d ln m/d ln V was 1 or more, another meta-GGA found no magnetic order in half, and typically differed by a factor of two in the rest."}, "notes": ["The values leave out spin–orbit coupling.", "The remaining notes are on the crystal's structure and ground state.", "r²SCAN+rVV10 can give a metal moments that are too large, or that the real one lacks, and can choose the wrong order."], "caution": "The crystal's structure or ground state is in some doubt; see the notes after the results.", "structure": {"cell": {"a": 4.756, "b": 15.354, "c": 27.668}, "sites": [["Ba", "4c", 0, 0.4654, 0.25], ["Ba", "8f", 0, 0.0911, 0.6088], ["Ba", "8f", 0, 0.1798, 0.177], ["Ba", "8f", 0, 0.3641, 0.5349], ["Bi", "4c", 0, 0.7961, 0.25], ["Se", "4a", 0, 0, 0], ["Se", "8f", 0, 0.2727, 0.0724], ["Se", "8f", 0, 0.4565, 0.6406]], "relaxed_in": "r²SCAN+rVV10", "starting_structure": "a calculated one from the Alexandria database"}, "values": {"log_moment_slope_with_log_volume": null, "hydrostatic_bulk_modulus_GPa": 33.5}, "ground_state": {"method": "r²SCAN+rVV10", "program": "dft", "energy_above_hull_meV_per_atom": 27, "magnetic_order": "ferromagnetic", "kind_of_order_is_decided_in_this_method": false}, "notes_on_the_results": {"notes": ["With 2% less and more volume (steps of 0.02 in ln V), and the shape and atoms relaxed, in the same magnetic order, the pressure changes by +0.70 and −0.64 GPa, which is a bulk modulus of 33.5 GPa. Each 1% of volume changes a by 0.28%, b by 0.36% and c by 0.36%.", "The remaining notes are on the crystal's structure and ground state.", "The magnetic order is undecided, since a rougher run with opposed spins, which are slight within the atomic spheres, ended near or below parallel spins and wasn't followed up.", "The ground state's bands, in r²SCAN+rVV10, touch or overlap only slightly, and that functional can close a real gap."]}, "run_times": {"this_property": ["r²SCAN+rVV10 relaxation in a fixed cell, 6 runs (26 atoms, 96 k-points, spin-polarised): from 74 s (1 step) to 3.6 min (3 steps) on 16 vCPUs, summing to 14 min."]}}